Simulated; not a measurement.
{"formula": "LaIrSb2", "space_group": "Cmmm", "property": "orbital make-up of the electronic states", "method": {"name": "r²SCAN+rVV10, with Löwdin's projections of the states", "program": "our DFT code", "known_error": "In our tests on 61 crystals, our DFT code and VASP agreed within 0.05 eV on a centre and 1 point on a share nine times in ten, but another choice of orbitals often changes a share by 10 to 60% of itself, and typically moves a centre by 0.1 eV, or by 0.3 for an early metal's d and 0.7 for a metal's p."}, "notes": ["Our DFT code projects the states on free atoms' orbitals, made orthogonal by Löwdin's method, and our own script averages over energy, so counts and shares are approximate.", "A shell's centre is the mean energy of the middle 80% of its filled states, over all its element's atoms, and its marks are the means around their 10% and 90% points. Its count includes its share of the bonds, so a formally empty shell has one too.", "Energies are from the Fermi level, and states are counted down to −12 eV, or −17 for La 5d, Sb 5s and Sb 5p. A shell may have gaps between its marks, so its centre is a mean and needn't be a level. Weight in a distant band can pull a mark far out, and the centre too.", "Densities of states are of both spins, and are converged to about 5%, except beside narrow peaks and in dips. Those at the Fermi level are averaged over about 0.1 eV, so beside a steep edge they take in its tail.", "The rest of the states lies in shells that aren't named, such as most elements' outer s, or in no orbital, as between the atoms. Most metals' empty p shells aren't projected on, so their neighbours' counts and shares take in part of that weight.", "The d shell of La is wide enough to take in part of the neighbours' states, so its weight in the filled states and at the Fermi level can be too high.", "The f shell of La is empty in the free atom, so its count is mixed in from other states, and its weight in the filled states and at the Fermi level depends much on the projection.", "These states are calculated without spin–orbit coupling, which would split Ir 5d and Sb 5p."], "values": {"filled_shells": {"La 5d": {"electrons_per_atom": 2.1, "centre_eV": -3.26, "lower_mark_eV": -8.1, "upper_mark_eV": -1.1}, "La 4f": {"electrons_per_atom": 0.2, "centre_eV": -2.24, "lower_mark_eV": -4.4, "upper_mark_eV": -0.8}, "Ir 5d": {"electrons_per_atom": 8.2, "centre_eV": -3.06, "lower_mark_eV": -4.9, "upper_mark_eV": -1.8}, "Sb 5s": {"electrons_per_atom": 1.6, "centre_eV": -10.11, "lower_mark_eV": -11.8, "upper_mark_eV": -5.3}, "Sb 5p": {"electrons_per_atom": 3.3, "centre_eV": -3.8, "lower_mark_eV": -6.8, "upper_mark_eV": -1.4}}, "states_at_the_fermi_level_per_eV_per_atom": 0.12, "mean_states_per_eV_per_atom_in_ranges_from_the_fermi_level": {"−1.5 to 0 eV": 0.3, "−0.3 to 0 eV": 0.093, "0 to 0.3 eV": 0.15, "0 to 1.5 eV": 0.51}, "shares_at_the_fermi_level_percent": {"Sb 5p": 38, "La 5d": 23, "Ir 5d": 15, "Sb 5s": 6, "La 4f": 6, "the rest": 11}, "states_at_the_fermi_level_per_eV_per_atom_of_its_element": {"La 5d": 0.11, "La 4f": 0.028, "Ir 5d": 0.071, "Sb 5s": 0.015, "Sb 5p": 0.089}}, "structure": {"cell": {"a": 5.858, "b": 7.995, "c": 4.306}, "sites": [["La", "2a", 0, 0, 0], ["Ir", "2b", 0.5, 0, 0], ["Sb", "4j", 0, 0.3045, 0.5]], "relaxed_in": "r²SCAN+rVV10", "starting_structure": "a calculated one from the Alexandria database"}, "ground_state": {"method": "r²SCAN+rVV10", "program": "our DFT code", "energy_above_hull_meV_per_atom": 99, "magnetic_order": "none"}, "notes_on_the_results": {"notes": ["Within 1.5 eV of the Fermi level the density of states, per eV and atom and averaged over about 0.1 eV, is highest (1.34) at the upper end of that range. Within 1.5 eV of the Fermi level it is lowest (0.081) at −0.05 eV."]}, "run_times": {"this_property": ["Our DFT code, r²SCAN+rVV10 single point with density of states (4 atoms, 8×8×8 k-mesh, 2,940-point k-mesh for the density of states): 11 s on 16 vCPUs (AMD EPYC)."]}}